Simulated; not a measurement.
{"subject": "A step of wet etching: the Si–Si bond of SiH(SiH₃)₂–SiH₃, attacked in water by F⁻, with 3 further water molecules", "context": "The cluster is a free molecule that stands for one site of silicon, with no lattice to hold it. The etchant is met in ammonium fluoride and buffered HF. Clusters and etchants are crossed systematically, so this needn't be a workable etch, and one step's rate isn't a film's etch rate.", "cluster_smiles": "[SiH3][SiH:1]([SiH3])[SiH3:2]", "etchant_smiles": "[F-:3]", "numbered_atoms": "1 is the centre, 2 leaves it, and 3 or an atom like it attacks. Protons on N, O, S and halogens are free to move, so the names are of the starting forms.", "total_charge": -1, "method": {"search": "A learned potential (OrbMol-v2), with a correction for the solvent that we fitted to DFT, searched at random for the complexes, intermediates and saddles, with protons passing directly or by way of the other molecules. It kept only paths on which the named etchant breaks the named bond, though a water may bind the centre too, and which leave the cluster's other bonds whole. So an attack by another of the molecules, on another bond or on a capping group may be faster. Most of that search ran on a quicker network that we taught to copy the potential, which then refined the lowest. All structures are closed shells, so no path by way of radicals, or of the solid's own electrons and holes, was searched.", "structures_and_vibrations": "B3LYP-D4 in PySCF, in a C-PCM continuum of water with SMD's radii (but at least 2 Å for metals), then converged the lowest candidates, followed each saddle downhill to both its ends by relaxations in short steps, and gave the vibrations, by differences of its forces. Its basis is def2-SVP on H to F, and def2-TZVP on heavier atoms without the main groups' f functions, with diffuse functions on N, chalcogens and halogens. Every structure, vibration and energy here is from DFT or beyond. ", "energies": "Final energies are single points by PySCF, in the def2-TZVPD basis with density fitting, in SMD's continuum of water at 25 °C, with SMD18's radii for Br and I and at least 2 Å for each metal. Elements past Kr have def2's scalar-relativistic core potentials, and there is no other relativity, no spin–orbit coupling and no counterpoise correction. The second continuum is C-PCM, with 1.2 times the van der Waals radii (1.32 Å for H, and at least 2.4 Å for metals) and no surface tensions. The values in a vacuum are on the same structures. There most ions with two or more negative charges don't bind their last electrons, which only the basis holds in. CCSD(T) is a composite estimate of its basis limit in a vacuum, with ωB97M-V's solvation energy added: Hartree–Fock in quadruple zeta, MP2's correlation extrapolated from triple and quadruple zeta (both by PySCF), and Psi4's DLPNO-CCSD(T) less its local MP2 in triple zeta, with its normal cut-offs, but for a tight one on pairs and looser ones on triples. The bases are jun-cc-pV(n+d)Z for H, B to F and Al to Cl, cc-pwCVnZ for the d block, and aug-cc-pwCVnZ less its highest diffuse shell for the heavier p block, with core potentials from Cu on. The d block's outer cores and the heavier p block's d shells are correlated, and other cores are frozen. On 14 small reactions of ours, the local approximation was 0.014 eV (0.6% of their mean size) from canonical CCSD(T) on average, and at most 0.04 eV (3%), and bound every complex a little too weakly.", "charges_and_bond_orders": "Charges, Wiberg's bond orders (both in intrinsic atomic orbitals) and frontier levels are ωB97M-V's in SMD. Atoms are numbered by their lines in that point's own structure, and angles are in degrees.", "free_energies": "A free energy adds to each method's energy the zero-point and thermal terms of a rigid rotor and harmonic oscillator, with Grimme's free-rotor entropy for soft modes, at 1 mol/L. Each state is the lowest arrangement that was found for it, with no symmetry number or entropy of conformers, so values are for one bond. Changes of conformer and of hydrogen bonds, the moves of protons away from an intermediate's centre or within the reactants' and products' complexes, and a metal's uptake of water are all taken to be fast.", "barriers_and_rates": "The barrier is the largest rise in free energy along the path, from the separate reactants, their complex, or any intermediate that is reached before that rise's top. B3LYP-D4, with estimated thermal terms, judges which minima off the path are so reached. But where such a minimum seemed deep enough to raise the barrier, and its way in lay within about 30 kJ/mol of that top, ωB97M-V at 25 °C settles it for all methods. Every method's barrier is along the path that is lowest by ωB97M-V, which needn't be its own lowest. Rates are Eyring's, with no tunnelling or recrossing. The continuum is that of pure water at 25 °C at every temperature, which is a rough stand-in for a hot or concentrated bath, and its own entropy is counted in the energy. Bringing molecules together costs a gas's entropy here, so a barrier from the separate reactants probably grows too fast with temperature, by roughly 15 kJ/mol in 100 K, and these rates give no reliable activation energy."}, "known_errors": "These calculations missed their check against measurements, in every method. On 31 measured rates of molecules in water, ωB97M-V's barriers are 13 kJ/mol (17%) off on average, which is over a hundredfold in rate. It orders 49 of 53 clearly different pairs of molecules' rates rightly, but its differences are about as far off as the measured ones are large. Against 19 etch rates of Si, Ge and their compounds, each taken as one site's barrier, it's 27 kJ/mol (30%) off, and orders only 16 of 21 clear pairs rightly, so it doesn't predict selectivities. Its 22 activation energies are 30 kJ/mol (51%) too low on average. No molecule tested an oxidation, fluoride's attack on Si, or any bond of Si or Ge but Si–O, and nothing tested HfO₂, ZrO₂, a low-k film or any III–V compound but AlN. For Si–Si and Si–H bonds, ωB97M-V's barriers are 4 kJ/mol (5%) off on average against five etch rates of silicon, in baths with no oxidant. In our own tests, three new searches in place of the one, with an earlier and less thorough way of following them up, moved 102 barriers by 4 kJ/mol (6%) on average, 13 of them by over 10, and by at most 26. Converging and vibrating the structures again in a triple-zeta basis on every atom moved 21 smaller cases' barriers by 1.2 kJ/mol (1.4%) on average, and by at most 4. The forces leave out the grid's response. Adding it, on a finer grid, moved 34 structures' free energies by 0.3 kJ/mol on average (0.4% of a typical barrier), and by at most 3.", "separate_reactants": {"about": "The zero of every level is the cluster alone at 1 mol/L, and the etchant together with its waters at 1 mol/L, each in the continuum.", "cluster": {"centre": "Si2", "centre's_charge": -0.0, "centre's_neighbours": [{"atoms": "Si2–Si4", "group": "SiH₃, which leaves", "length_ang": 2.346, "bond_order": 1.0, "charge": 0.41}, {"atoms": "Si2–Si1", "group": "SiH₃", "length_ang": 2.346, "bond_order": 1.0, "charge": 0.41, "angle_from_the_leaving_atom": 110}, {"atoms": "Si2–Si3", "group": "SiH₃", "length_ang": 2.346, "bond_order": 1.0, "charge": 0.41, "angle_from_the_leaving_atom": 110}, {"atoms": "Si2–H8", "group": "H", "length_ang": 1.491, "bond_order": 0.96, "charge": -0.09, "angle_from_the_leaving_atom": 109}], "highest_filled_eV": -9.767, "lowest_empty_eV": 1.078}, "etchant_with_its_waters": {"molecules": "F⁻ + 3 H₂O", "highest_filled_eV": -11.043, "imaginary_modes_counted_as_real_per_cm": ["44i"]}}, "mechanism": "associative: the centre takes a new group, and the bond breaks afterwards", "lowest_path_found": [{"point": "the reactants' complex", "molecules": "Si₄H₁₀ + F⁻ + 3 H₂O", "free_energy_at_25_C_kJ_per_mol": {"ωB97M-V": 28.9, "PBE0-D3(BJ)": 36.9, "r²SCAN-D4": 31.1, "LC-ωPBE-D3(BJ)": 34.4, "CCSD(T)": 35.1, "ωB97M-V in C-PCM": 36.9}, "energy_without_thermal_terms_by_ωB97M-V_kJ_per_mol": -33.0, "centre": "Si2", "centre's_charge": 0.03, "centre's_neighbours": [{"atoms": "Si2–Si4", "group": "SiH₃, which leaves", "length_ang": 2.344, "bond_order": 1.0, "charge": 0.43}, {"atoms": "Si2–Si1", "group": "SiH₃", "length_ang": 2.344, "bond_order": 1.0, "charge": 0.42, "angle_from_the_leaving_atom": 111}, {"atoms": "Si2–Si3", "group": "SiH₃", "length_ang": 2.344, "bond_order": 1.0, "charge": 0.42, "angle_from_the_leaving_atom": 111}, {"atoms": "Si2–H12", "group": "H", "length_ang": 1.497, "bond_order": 0.94, "charge": -0.12, "angle_from_the_leaving_atom": 108}]}, {"point": "held point 1", "what": "No clearly lower saddle was found for this part, in which Si2–F5 forms. So B3LYP-D4 held that bond at a series of lengths, and relaxed each structure from its neighbour, starting from an arrangement that the learned potential had searched for. All of that scan lies under a minimum with the bond whole, in another arrangement, so this is that minimum, with the bond held. Any barrier between the two arrangements isn't counted.", "scan's_lengths_ang": [1.9, 1.98, 2.14, 2.29, 2.45], "scan's_B3LYP-D4_energies_above_a_minimum_with_the_bond_whole_kJ_per_mol": [-4.4, -7.0, -15.5, -22.9, -28.7], "free_energy_at_25_C_kJ_per_mol": {"ωB97M-V": 56.8, "PBE0-D3(BJ)": 62.1, "r²SCAN-D4": 59.5, "LC-ωPBE-D3(BJ)": 69.6, "CCSD(T)": 67.8, "ωB97M-V in C-PCM": 52.1}, "energy_without_thermal_terms_by_ωB97M-V_kJ_per_mol": -5.7, "note": "By ωB97M-V, with the thermal terms, it lies under a neighbouring minimum, and so is no barrier from that side.", "centre": "Si2", "centre's_charge": 0.36, "centre's_neighbours": [{"atoms": "Si2–Si4", "group": "SiH₃, which leaves", "length_ang": 2.342, "bond_order": 0.97, "charge": 0.34}, {"atoms": "Si2–Si1", "group": "SiH₃", "length_ang": 2.341, "bond_order": 0.97, "charge": 0.36, "angle_from_the_leaving_atom": 117}, {"atoms": "Si2–Si3", "group": "SiH₃", "length_ang": 2.486, "bond_order": 0.79, "charge": 0.17, "angle_from_the_leaving_atom": 89}, {"atoms": "Si2–F5", "group": "F", "length_ang": 1.885, "bond_order": 0.27, "charge": -0.68, "hydrogen_bonds_accepted": 1, "angle_from_the_leaving_atom": 93}, {"atoms": "Si2–H12", "group": "H", "length_ang": 1.492, "bond_order": 0.9, "charge": -0.15, "angle_from_the_leaving_atom": 122}]}, {"point": "intermediate 1", "what": "an adduct", "molecules": "Si₄H₁₀F⁻ + 3 H₂O", "free_energy_at_25_C_kJ_per_mol": {"ωB97M-V": 57.6, "PBE0-D3(BJ)": 62.9, "r²SCAN-D4": 60.3, "LC-ωPBE-D3(BJ)": 70.4, "CCSD(T)": 68.6, "ωB97M-V in C-PCM": 52.9}, "energy_without_thermal_terms_by_ωB97M-V_kJ_per_mol": -5.7, "centre": "Si2", "centre's_charge": 0.36, "centre's_neighbours": [{"atoms": "Si2–Si4", "group": "SiH₃, which leaves", "length_ang": 2.342, "bond_order": 0.97, "charge": 0.34}, {"atoms": "Si2–Si1", "group": "SiH₃", "length_ang": 2.341, "bond_order": 0.97, "charge": 0.36, "angle_from_the_leaving_atom": 117}, {"atoms": "Si2–Si3", "group": "SiH₃", "length_ang": 2.486, "bond_order": 0.79, "charge": 0.17, "angle_from_the_leaving_atom": 89}, {"atoms": "Si2–F5", "group": "F", "length_ang": 1.885, "bond_order": 0.27, "charge": -0.68, "hydrogen_bonds_accepted": 1, "angle_from_the_leaving_atom": 93}, {"atoms": "Si2–H12", "group": "H", "length_ang": 1.492, "bond_order": 0.9, "charge": -0.15, "angle_from_the_leaving_atom": 122}]}, {"point": "held point 2", "what": "No lower saddle was found for this part, in which Si2–Si4 breaks. In its place this is the structure relaxed with Si2–Si4 held apart, from which DFT falls to the bonded side when it's let go.", "force_left_on_that_bond_eV_per_ang": 0.12, "free_energy_at_25_C_kJ_per_mol": {"ωB97M-V": 102.5, "PBE0-D3(BJ)": 114.3, "r²SCAN-D4": 112.8, "LC-ωPBE-D3(BJ)": 126.9, "CCSD(T)": 114.7, "ωB97M-V in C-PCM": 99.7}, "energy_without_thermal_terms_by_ωB97M-V_kJ_per_mol": 46.4, "note": "By ωB97M-V, with the thermal terms, it lies under a neighbouring minimum, and so is no barrier from that side.", "centre": "Si2", "centre's_charge": 0.72, "centre's_neighbours": [{"atoms": "Si2–Si4", "group": "SiH₃, which leaves", "length_ang": 3.816, "bond_order": 0, "charge": -0.28}, {"atoms": "Si2–Si1", "group": "SiH₃", "length_ang": 2.355, "bond_order": 0.97, "charge": 0.36, "angle_from_the_leaving_atom": 71}, {"atoms": "Si2–Si3", "group": "SiH₃", "length_ang": 2.354, "bond_order": 0.97, "charge": 0.36, "angle_from_the_leaving_atom": 71}, {"atoms": "Si2–F5", "group": "F", "length_ang": 1.658, "bond_order": 0.58, "charge": -0.6, "hydrogen_bonds_accepted": 0, "angle_from_the_leaving_atom": 170}, {"atoms": "Si2–H12", "group": "H", "length_ang": 1.486, "bond_order": 0.92, "charge": -0.14, "angle_from_the_leaving_atom": 85}], "other_imaginary_modes_counted_as_real_per_cm": ["32i"]}, {"point": "intermediate 2", "what": "an intermediate with the bond broken and a new group on the centre", "molecules": "Si₃H₇F + SiH₃⁻ + 3 H₂O", "free_energy_at_25_C_kJ_per_mol": {"ωB97M-V": 105.3, "PBE0-D3(BJ)": 116.6, "r²SCAN-D4": 115.2, "LC-ωPBE-D3(BJ)": 131.0, "CCSD(T)": 118.6, "ωB97M-V in C-PCM": 102.7}, "energy_without_thermal_terms_by_ωB97M-V_kJ_per_mol": 43.5, "centre": "Si2", "centre's_charge": 0.66, "centre's_neighbours": [{"atoms": "Si2–Si4", "group": "SiH₃, which leaves", "length_ang": 3.481, "bond_order": 0.07, "charge": -0.21}, {"atoms": "Si2–Si1", "group": "SiH₃", "length_ang": 2.348, "bond_order": 0.97, "charge": 0.38, "angle_from_the_leaving_atom": 87}, {"atoms": "Si2–Si3", "group": "SiH₃", "length_ang": 2.35, "bond_order": 0.97, "charge": 0.36, "angle_from_the_leaving_atom": 82}, {"atoms": "Si2–F5", "group": "F", "length_ang": 1.683, "bond_order": 0.53, "charge": -0.61, "hydrogen_bonds_accepted": 1, "angle_from_the_leaving_atom": 162}, {"atoms": "Si2–H12", "group": "H", "length_ang": 1.48, "bond_order": 0.92, "charge": -0.14, "angle_from_the_leaving_atom": 62}]}, {"point": "saddle 1", "what": "Between the two ends of its descents, Si2–O8 forms and H24 moves from O8 to Si4.", "unstable_mode_per_cm": "861i", "that_mode_mostly_changes": ["O8–H24", "Si4–H24"], "free_energy_at_25_C_kJ_per_mol": {"ωB97M-V": 109.8, "PBE0-D3(BJ)": 120.0, "r²SCAN-D4": 109.9, "LC-ωPBE-D3(BJ)": 131.1, "CCSD(T)": 126.1, "ωB97M-V in C-PCM": 103.0}, "energy_without_thermal_terms_by_ωB97M-V_kJ_per_mol": 59.1, "centre": "Si2", "centre's_charge": 0.72, "centre's_neighbours": [{"atoms": "Si2–Si4", "group": "SiH₃, which leaves", "length_ang": 4.311, "bond_order": 0, "charge": -0.06}, {"atoms": "Si2–Si1", "group": "SiH₃", "length_ang": 2.345, "bond_order": 0.97, "charge": 0.36, "angle_from_the_leaving_atom": 125}, {"atoms": "Si2–Si3", "group": "SiH₃", "length_ang": 2.349, "bond_order": 0.97, "charge": 0.35, "angle_from_the_leaving_atom": 69}, {"atoms": "Si2–F5", "group": "F", "length_ang": 1.72, "bond_order": 0.47, "charge": -0.66, "hydrogen_bonds_accepted": 0, "angle_from_the_leaving_atom": 135}, {"atoms": "Si2–O8", "group": "OH₂", "length_ang": 2.187, "bond_order": 0.26, "charge": -0.76, "hydrogen_bonds_accepted": 1, "angle_from_the_leaving_atom": 43}, {"atoms": "Si2–H12", "group": "H", "length_ang": 1.48, "bond_order": 0.92, "charge": -0.16, "angle_from_the_leaving_atom": 60}], "other_changing_bonds": [{"atoms": "Si4–H24", "length_ang": 1.907, "bond_order": 0.47}, {"atoms": "O8–H24", "length_ang": 1.177, "bond_order": 0.45}]}, {"point": "the products' complex", "molecules": "Si₃H₈OF⁻ + SiH₄ + 2 H₂O", "free_energy_at_25_C_kJ_per_mol": {"ωB97M-V": -15.6, "PBE0-D3(BJ)": 13.7, "r²SCAN-D4": 0.2, "LC-ωPBE-D3(BJ)": 2.5, "CCSD(T)": -0.3, "ωB97M-V in C-PCM": -19.5}, "energy_without_thermal_terms_by_ωB97M-V_kJ_per_mol": -71.2, "centre": "Si2", "centre's_charge": 0.78, "centre's_neighbours": [{"atoms": "Si2–Si4", "group": "SiH₄, which leaves", "length_ang": 4.524, "bond_order": 0, "charge": 0.57}, {"atoms": "Si2–Si1", "group": "SiH₃", "length_ang": 2.358, "bond_order": 0.94, "charge": 0.31}, {"atoms": "Si2–Si3", "group": "SiH₃", "length_ang": 2.358, "bond_order": 0.94, "charge": 0.31}, {"atoms": "Si2–F5", "group": "F", "length_ang": 1.815, "bond_order": 0.38, "charge": -0.7, "hydrogen_bonds_accepted": 0}, {"atoms": "Si2–O6", "group": "OH", "length_ang": 1.854, "bond_order": 0.47, "charge": -0.86, "hydrogen_bonds_accepted": 2}, {"atoms": "Si2–H12", "group": "H", "length_ang": 1.489, "bond_order": 0.9, "charge": -0.18}]}], "barrier": {"at_25_C_kJ_per_mol": {"ωB97M-V": 109.8, "PBE0-D3(BJ)": 120.0, "r²SCAN-D4": 115.2, "LC-ωPBE-D3(BJ)": 131.1, "CCSD(T)": 126.1, "ωB97M-V in C-PCM": 103.0}, "range_over_the_methods_kJ_per_mol": 28.1, "that_range_as_percent_of_ωB97M-V's_barrier": 26, "by_ωB97M-V_it_runs": "from the separate reactants to saddle 1", "its_parts_by_ωB97M-V_kJ_per_mol": {"energy_in_a_vacuum": -26.5, "the_continuum": 85.6, "zero_point_energy": -5.1, "thermal_enthalpy": -1.5, "minus_T_times_entropy": 57.2}, "the_same_rise_by_the_structures'_B3LYP-D4_kJ_per_mol": 131.2}, "rates": [{"celsius": 25, "barrier_by_ωB97M-V_kJ_per_mol": 109.8, "log10_of_the_rate_per_second_with_1_mol_per_L_of_etchant": {"ωB97M-V": -6.4, "PBE0-D3(BJ)": -8.2, "r²SCAN-D4": -7.4, "LC-ωPBE-D3(BJ)": -10.2, "CCSD(T)": -9.3, "ωB97M-V in C-PCM": -5.2}, "log10_of_the_dilute_rate_constant_from_the_separate_reactants_by_ωB97M-V_L_per_mol_s": -6.4}, {"celsius": 80, "barrier_by_ωB97M-V_kJ_per_mol": 120.1, "log10_of_the_rate_per_second_with_1_mol_per_L_of_etchant": {"ωB97M-V": -4.9, "PBE0-D3(BJ)": -6.4, "r²SCAN-D4": -5.6, "LC-ωPBE-D3(BJ)": -8.1, "CCSD(T)": -7.3, "ωB97M-V in C-PCM": -3.9}}], "net_reaction": {"about": "That bond's reaction with the neutral reagent, between separate molecules in the continuum with no explicit water, each at 1 mol/L but for water, which is pure. Against eight measured equilibria, ωB97M-V's net reactions are 28 kJ/mol (109%) too favourable for the four in which HF replaces a borate's OH, and 6 (47%) off on average for the rest. Against the NBS tables (Wagman et al., J. Phys. Chem. Ref. Data 11, Suppl. 2, 1982), ωB97M-V in SMD hydrates a lone HF 14 kJ/mol (43%) too weakly, and a water 4 kJ/mol (16%) too strongly, which by itself makes the side with HF too high.", "smiles": "F + [SiH3][SiH]([SiH3])[SiH3] >> F[SiH]([SiH3])[SiH3] + [SiH4]", "free_energy_at_25_C_kJ_per_mol": {"ωB97M-V": -92.4, "PBE0-D3(BJ)": -68.5, "r²SCAN-D4": -85.0, "LC-ωPBE-D3(BJ)": -76.4, "CCSD(T)": -84.6, "ωB97M-V in C-PCM": -93.7}, "energy_without_thermal_terms_by_ωB97M-V_kJ_per_mol": -83.6}, "other_saddles_or_held_points": {"about": "These are the structures' own B3LYP-D4 energies, with no thermal terms, above the reactants' complex. None is on the paths above.", "list": [{"between": ["the products' complex", "an intermediate with the bond broken and a new group on the centre"], "is_a_saddle": true, "energy_kJ_per_mol": 99.6, "changing_bonds_ang": ["Si–H 1.88", "O–H 1.20"]}, {"between": ["the reactants' complex", "intermediate 2"], "is_a_saddle": true, "energy_kJ_per_mol": 102.3, "changing_bonds_ang": ["Si–Si 3.68"]}, {"between": ["intermediate 1", "an intermediate with the bond broken and a new group on the centre"], "is_a_saddle": true, "energy_kJ_per_mol": 103.6, "changing_bonds_ang": ["Si–Si 4.13", "Si–O 3.19"]}, {"between": ["the reactants' complex", "an intermediate with the bond broken and a new group on the centre"], "is_a_saddle": true, "energy_kJ_per_mol": 108.5, "changing_bonds_ang": ["Si–Si 4.08", "Si–O 3.27"]}]}, "starts_in_the_search": 8616, "series": ["Si–SiH₃, with H or SiH₃ on the centre, in which what changes is the number of SiH₃ groups on the centre", "SiH–SiH₃, with SiH₃ or GeH₃ on the centre, in which what changes is the number of GeH₃ groups on the centre", "MH with three M′H₃ groups, one of which leaves, in which what changes is the elements M and M′", "SiH–SiH₃, with SiH₃ or OSiH₃ on the centre, in which what changes is the number of OSiH₃ groups on the centre", "SiH(SiH₃)₂–SiH₃ with each etchant"], "structures_ang": {"the separate cluster": ["Si -0.854 -2.035 -0.219", "Si -0.554 0.232 0.304", "Si -0.176 1.452 -1.663", "Si 1.281 0.477 1.745", "H 0.366 -2.557 -0.890", "H -1.093 -2.835 1.012", "H -2.010 -2.222 -1.136", "H -1.780 0.748 0.977", "H 1.048 0.942 -2.337", "H 0.017 2.896 -1.365", "H -1.322 1.314 -2.602", "H 1.491 1.907 2.096", "H 1.077 -0.292 3.001", "H 2.510 -0.028 1.078"], "the reactants' complex": ["Si -1.002 2.107 1.072", "Si -0.181 1.558 -1.054", "Si -1.476 -0.130 -2.039", "Si 2.078 0.943 -0.951", "F 0.035 -0.786 0.584", "O 1.518 -0.706 2.727", "O 1.090 -2.942 -0.438", "O -2.104 -1.887 1.585", "H -1.471 3.523 1.104", "H 0.045 1.973 2.116", "H -2.161 1.258 1.450", "H -0.285 2.778 -1.917", "H -2.149 0.377 -3.270", "H -0.648 -1.294 -2.445", "H -2.547 -0.604 -1.125", "H 2.310 -0.408 -1.524", "H 2.918 1.896 -1.734", "H 2.591 0.960 0.443", "H 0.958 -0.709 1.904", "H 2.215 -0.062 2.539", "H 1.699 -2.638 -1.126", "H 0.694 -2.104 -0.074", "H -2.827 -1.655 0.985", "H -1.303 -1.447 1.189"], "held point 1": ["Si 1.162 0.375 -3.130", "Si 0.145 0.095 -1.041", "Si 0.912 -2.268 -0.967", "Si 1.452 0.553 0.849", "F -0.555 1.845 -1.085", "O -1.842 -2.068 1.922", "O -1.784 0.549 2.804", "O -2.106 2.522 0.941", "H 1.221 1.769 -3.661", "H 0.467 -0.445 -4.165", "H 2.566 -0.126 -3.071", "H -1.263 -0.386 -0.921", "H 0.549 -3.103 -2.164", "H 2.380 -2.532 -0.789", "H 0.290 -3.030 0.175", "H 1.249 1.886 1.487", "H 2.889 0.477 0.456", "H 1.256 -0.471 1.915", "H -1.068 -2.251 1.366", "H -1.757 -1.120 2.181", "H -1.865 1.279 2.139", "H -0.986 0.758 3.313", "H -1.517 2.315 0.172", "H -1.796 3.378 1.273"], "intermediate 1": ["Si 1.162 0.375 -3.130", "Si 0.145 0.095 -1.041", "Si 0.912 -2.268 -0.967", "Si 1.452 0.553 0.849", "F -0.555 1.845 -1.085", "O -1.842 -2.068 1.922", "O -1.784 0.549 2.804", "O -2.106 2.522 0.941", "H 1.221 1.769 -3.661", "H 0.467 -0.445 -4.165", "H 2.566 -0.126 -3.071", "H -1.263 -0.386 -0.921", "H 0.549 -3.103 -2.164", "H 2.380 -2.532 -0.789", "H 0.290 -3.030 0.175", "H 1.249 1.886 1.487", "H 2.889 0.477 0.456", "H 1.256 -0.471 1.915", "H -1.068 -2.251 1.366", "H -1.757 -1.120 2.181", "H -1.865 1.279 2.139", "H -0.986 0.758 3.313", "H -1.517 2.315 0.172", "H -1.796 3.378 1.273"], "held point 2": ["Si 0.764 0.633 -3.020", "Si -0.537 2.103 -1.718", "Si -1.675 1.229 0.148", "Si 1.936 0.263 0.530", "F -1.726 2.653 -2.734", "O -1.520 -2.501 2.014", "O -0.003 -0.792 3.611", "O 0.028 -2.388 -0.235", "H 2.205 0.712 -2.676", "H 0.290 -0.766 -2.901", "H 0.610 1.048 -4.445", "H 0.233 3.322 -1.359", "H -1.977 -0.211 -0.032", "H -0.929 1.441 1.410", "H -2.973 1.958 0.252", "H 1.850 1.749 0.188", "H 1.992 0.456 2.049", "H 3.437 0.114 0.304", "H -0.988 -2.496 1.178", "H -2.356 -2.073 1.776", "H 0.637 -0.395 2.993", "H -0.555 -1.382 3.046", "H 0.585 -1.565 -0.085", "H 0.673 -3.110 -0.293"], "intermediate 2": ["Si -0.303 -0.336 -3.368", "Si -0.215 0.568 -1.203", "Si 1.919 0.567 -0.218", "Si -0.221 -2.706 -0.024", "F -0.566 2.204 -1.394", "O -0.150 3.202 1.369", "O -0.093 -1.198 2.974", "O -1.507 1.130 2.608", "H -1.451 -1.267 -3.516", "H -0.454 0.745 -4.385", "H 0.952 -1.071 -3.665", "H -1.323 0.148 -0.316", "H 2.798 -0.413 -0.908", "H 2.541 1.913 -0.351", "H 1.865 0.221 1.224", "H 0.609 -3.759 -0.757", "H 0.231 -1.544 -0.949", "H -1.524 -2.958 -0.778", "H -0.627 2.460 1.810", "H -0.374 3.116 0.429", "H 0.843 -0.952 3.052", "H -0.130 -1.737 2.130", "H -0.993 0.294 2.743", "H -1.825 1.374 3.490"], "saddle 1": ["Si 1.861 -0.393 -2.531", "Si 1.652 0.758 -0.498", "Si 0.584 2.850 -0.492", "Si -1.809 0.680 2.070", "F 3.265 1.337 -0.363", "O -1.756 -3.097 2.140", "O -0.428 -2.822 -0.287", "O -0.361 -0.098 -0.538", "H 1.865 -1.866 -2.315", "H 0.726 -0.077 -3.441", "H 3.121 -0.044 -3.247", "H 1.671 -0.030 0.755", "H 1.507 3.931 -0.942", "H -0.597 2.861 -1.398", "H 0.106 3.215 0.870", "H -0.930 1.254 3.162", "H -2.517 -0.408 2.864", "H -2.911 1.719 2.035", "H -1.268 -3.008 1.288", "H -2.011 -2.186 2.366", "H -0.378 -1.841 -0.418", "H 0.495 -3.116 -0.260", "H -0.942 0.191 -1.262", "H -0.945 0.190 0.443"], "the products' complex": ["Si -1.592 0.151 -1.833", "Si -0.769 1.200 0.112", "Si -0.825 0.067 2.179", "Si -0.367 -3.304 -0.019", "F -2.448 1.806 0.442", "O 0.994 0.742 -0.234", "O 1.994 1.926 -2.448", "O 2.782 1.816 1.490", "H -1.744 1.135 -2.948", "H -0.698 -0.926 -2.353", "H -2.936 -0.464 -1.639", "H -0.317 2.618 0.059", "H -0.512 0.999 3.306", "H 0.170 -1.042 2.276", "H -2.158 -0.525 2.490", "H -1.537 -2.417 0.191", "H -0.161 -4.144 1.186", "H -0.613 -4.174 -1.196", "H 1.170 -0.209 -0.299", "H 0.840 -2.477 -0.260", "H 1.641 1.494 -1.626", "H 2.556 2.645 -2.126", "H 2.118 1.406 0.874", "H 2.414 1.675 2.375"]}, "run_times": ["search by a learned potential (OrbMol-v2) plus a model of solvation (24 atoms): 821 s on 32 vCPUs (AMD EPYC).", "convergence of saddles, with the descents to their ends, by B3LYP-D4 in C-PCM water, in PySCF, 8 runs (24 atoms): 99 to 2,022 s each on 8 vCPUs (AMD EPYC, Intel Xeon).", "relaxation of the lowest candidates by B3LYP-D4 in C-PCM water, in PySCF, 6 runs (24 atoms): 39 to 383 s each on 8 vCPUs (AMD EPYC, Intel Xeon).", "vibrations by B3LYP-D4 in C-PCM water, in PySCF, 11 runs (14 to 24 atoms): 98 to 803 s each on 16 vCPUs (AMD EPYC, Intel Xeon).", "def2-TZVPD single points in PySCF, in four functionals in SMD water, and in ωB97M-V also in C-PCM and a vacuum, 17 runs (2 to 24 atoms): 11 to 934 s each on 4 vCPUs (AMD EPYC, Intel Xeon).", "search by a learned potential (OrbMol-v2) plus a model of solvation, 5 runs (10 to 24 atoms): 21 to 747 s each on 16 vCPUs (AMD EPYC, Intel Xeon).", "relaxed scan of a bond by B3LYP-D4 in C-PCM water, in PySCF (24 atoms): 307 s on 8 vCPUs (AMD EPYC).", "relaxation of the lowest candidates by B3LYP-D4 in C-PCM water, in PySCF, 5 runs (2 to 14 atoms): 12 to 149 s each on 4 vCPUs (AMD EPYC, Intel Xeon).", "vibrations by B3LYP-D4 in C-PCM water, in PySCF, 4 runs (2 to 11 atoms): 7 to 182 s each on 4 vCPUs (AMD EPYC, Intel Xeon).", "search by a learned potential (OrbMol-v2) plus a model of solvation, 2 runs (2 to 5 atoms): 11 to 16 s each on 4 vCPUs (AMD EPYC)."]}